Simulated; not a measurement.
{"formula": "NH4InI3", "space_group": "Pmm2", "property": "orbital make-up of the electronic states", "method": {"name": "r²SCAN+rVV10, with Löwdin's projections of the states", "program": "our DFT code", "known_error": "In our tests on 61 crystals, our DFT code and VASP agreed within 0.05 eV on a centre and 1 point on a share nine times in ten, but another choice of orbitals often changes a share by 10 to 60% of itself, and typically moves a centre by 0.1 eV, or by 0.3 for an early metal's d and 0.7 for a metal's p."}, "notes": ["Our DFT code projects the states on free atoms' orbitals, made orthogonal by Löwdin's method, and our own script averages over energy, so counts and shares are approximate.", "A shell's centre is the mean energy of the middle 80% of its filled states, over all its element's atoms, and its marks are the means around their 10% and 90% points. Its count includes its share of the bonds, so a formally empty shell has one too.", "Energies are from the Fermi level, and states are counted down to −12 eV, or −17 for In 5s. A shell may have gaps between its marks, so its centre is a mean and needn't be a level. Weight in a distant band can pull a mark far out, and the centre too.", "Densities of states are of both spins, and are converged to about 5%, except beside narrow peaks and in dips. Those at the Fermi level are averaged over about 0.1 eV, so beside a steep edge they take in its tail.", "The rest of the states lies in shells that aren't named, such as most elements' outer s, or in no orbital, as between the atoms.", "These states are calculated without spin–orbit coupling, which would split I 5p and In 5p."], "caution": "Some of these results are doubtful; see the notes after them.", "values": {"filled_shells": {"N 2p": {"electrons_per_atom": 4.2, "centre_eV": -10.86, "lower_mark_eV": -11.0, "upper_mark_eV": -10.7}, "H 1s": {"electrons_per_atom": 0.4, "centre_eV": -10.86, "lower_mark_eV": -11.0, "upper_mark_eV": -9.4}, "In 5s": {"electrons_per_atom": 1.4, "centre_eV": -4.92, "lower_mark_eV": -9.9, "upper_mark_eV": -0.4}, "In 5p": {"electrons_per_atom": 1.1, "centre_eV": -3.89, "lower_mark_eV": -5.1, "upper_mark_eV": -2.0}, "I 5p": {"electrons_per_atom": 5.4, "centre_eV": -2.84, "lower_mark_eV": -4.6, "upper_mark_eV": -1.9}}, "states_at_the_fermi_level_per_eV_per_atom": 0.11, "mean_states_per_eV_per_atom_in_ranges_from_the_fermi_level": {"−1.5 to 0 eV": 0.064, "−0.3 to 0 eV": 0.1, "0 to 0.3 eV": 0.11, "0 to 1.5 eV": 0.072}, "shares_at_the_fermi_level_percent": {"I 5p": 42, "In 5s": 40, "In 5p": 9, "H 1s": 1, "the rest": 9}, "states_at_the_fermi_level_per_eV_per_atom_of_its_element": {"N 2p": 0.0, "H 1s": 0.002, "In 5s": 0.4, "In 5p": 0.093, "I 5p": 0.14}}, "structure": {"cell": {"a": 5.992, "b": 6.109, "c": 5.991}, "sites": [["N", "1a", 0, 0, 0], ["H", "2e", 0.1405, 0, 0.1002], ["H", "2g", 0, 0.1374, 0.9024], ["In", "1d", 0.5, 0.5, 0.4017], ["I", "1b", 0, 0.5, 0.4057], ["I", "1c", 0.5, 0, 0.3805], ["I", "1d", 0.5, 0.5, 0.899]], "relaxed_in": "r²SCAN+rVV10", "starting_structure": "a calculated one from the Alexandria database"}, "ground_state": {"method": "r²SCAN+rVV10", "program": "our DFT code", "energy_above_hull_meV_per_atom": 44, "magnetic_order": "none"}, "notes_on_the_results": {"notes": ["What a shell has below the lowest energy that is counted, as in the 2s bands of N, O and F, is left out, so its count can be short. That limit may run through a band here, so the marks and centres of N 2p and H 1s may depend on it.", "Within 1.5 eV of the Fermi level the density of states, per eV and atom and averaged over about 0.1 eV, is highest (0.12) at +0.05 eV. It stays above half of that from −0.72 to +1.03 eV. Within 1.5 eV of the Fermi level it is lowest (0.013) at the upper end of that range.", "The remaining notes are on the crystal's structure and ground state.", "The crystal's relaxation began in space group P1 with 9 atoms in the primitive cell, and ended within 0.03 Å of the higher symmetry of space group Pmm2.", "The crystal's strongest bonds, judged by their lengths, formed layers before its relaxation, and now form a three-dimensional network.", "In our runs, under 1% of the halogen-rich crystals that began from a measured structure were metals without moments. So the real crystal may distort, split its valences or take moments, and have a gap, though HSE06 seldom opened one in such a metal's own structure."]}, "run_times": {"this_property": ["Our DFT code, r²SCAN+rVV10 single point with density of states (9 atoms, 6×6×6 k-mesh, 11×11×11 k-mesh for the density of states): 87 s on 16 vCPUs (Intel Xeon)."]}}